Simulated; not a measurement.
{"material": "P6₃/mmc Hf(10-10) on P2₁3 PtAl(100)", "family": "joints between two conductors", "design": {"substrate": "PtAl", "film": "Hf", "fit": 1}, "method": "One abrupt interface between two stoichiometric slabs in vacuum, at 0 K, with the film strained to the substrate. Indices are on the axes of each space group's standard setting. Each crystal was relaxed beforehand in r²SCAN+rVV10 in VASP. The learned potential PET-MAD ranked its faces and endings, and with D3 chose the arrangement, and but for magnetic metals and some other magnets set the film's thinning and inner displacements and each slab's far face, which DFT holds as they are. r²SCAN+rVV10 in our DFT code (PAW, 480 eV, dipole correction) relaxed up to 6 Å on each side of the interface, and the same atoms of each slab alone, for up to three pairs of endings. The values are those of the pair with the highest work of separation less the cost of its two cuts, which is the potential's less what the bare slabs gain in DFT.", "check_against_measurements": {"summary": "The works were compared with published values for 30 pairs. The 6 pairs of solid elements, whose values rest on estimated surface energies, were 0.27 J/m² off (root mean square), but the 24 of a metal on a carbide, nitride or boride, mostly measured as liquid drops and then raised by 28% (the median by which the solid metals' calculated surface energies exceed their liquids' measured surface tensions), were 1.3 J/m² too high on average, and their differences hardly beat predicting none (1.15 against 1.26 J/m²). The work functions of 41 faces, nearly all of elements, were 0.31 eV off, and 0.11 eV too low on average. Works between other compounds, and the distance, are unchecked. About a fifth of the library was added after this comparison: most of its magnets, ordered alloys and semimetals, every crystal of over 24 atoms, and those with Pr, Nd or a noble gas.", "properties": {"work of separation": {"bar": "missed, with an error in a change of 1.18 J/m², against a bar of 0.45 and 1.44 for predicting no change", "least_change_taken_as_resolved": "1.45 J/m²"}, "contact potential": {"bar": "missed, with an error in a change of 0.41 eV, against a bar of 0.30 and 0.82 for predicting no change", "least_change_taken_as_resolved": "0.45 eV"}}}, "warnings": ["Nothing tests how far the two crystals would react in time, or whether this interface could be grown. Other faces, endings or oxygen contents can give very different values."], "substrate": {"formula": "PtAl", "space_group": "P2_13", "lattice_lengths_A": [4.869, 4.869, 4.869], "face": "(100)", "cells_in_the_ending": 1, "outer_planes_before_relaxing": "PtAl, PtAl at 0.9 Å, PtAl at 2.4 Å", "on_the_relaxed_bare_face": "each element's outermost atom lies at a depth of 0.0 Å for Al and 0.0 Å for Pt", "bare_work_function_eV": 4.56}, "film": {"formula": "Hf", "space_group": "P6_3/mmc", "lattice_lengths_A": [3.183, 3.183, 5.022], "face": "(10-10)", "cells_in_the_ending": 1, "outer_planes_before_relaxing": "Hf, Hf at 0.9 Å, Hf at 2.8 Å", "note": "The lattice lengths are the unstrained crystal's, and the bare levels the strained film's.", "bare_work_function_eV": 3.95}, "fit": "3 cells of Hf(10-10) on 2 of PtAl(100), with [0001] along [010], in 47.4 Å² and 70 atoms; the film is strained by +2.0% and −3.0% in the plane and −0.1% along its normal", "values": {"work_of_separation_J_per_m2": 3.52, "shortest_distance_across_A": 2.58, "contact_potential_eV": -0.61}, "standard_errors": {}, "definitions": {"work_of_separation_J_per_m2": "The energy to part the interface into two relaxed slabs, with the film still strained.", "shortest_distance_across_A": "The shortest distance between an atom of the substrate and one of the film.", "contact_potential_eV": "The film's work function less the substrate's, on the bare faces that join."}, "search": ["the learned potential PET-MAD, with D3's dispersion, relaxed 32 placings, and has a work of separation of 3.71 J/m² for this one", "PtAl ends, before relaxing and in one cell of its face, in PtAl, PtAl at 0.9 Å, PtAl at 2.4 Å", "Hf ends, before relaxing and in one cell of its face, in Hf, Hf at 0.9 Å, Hf at 2.8 Å"], "other_endings": [], "bonding": "shortest distance across 2.58 Å (Hf–Pt, the film's atom first); contacts within 1.17 times their covalent radii and 0.7 Å of both atoms' shortest: Hf–Pt 19.0 per nm² at 2.58–3.17 Å, Hf–Al 19.0 per nm² at 2.68–3.34 Å", "structure": {"cell_A": [[4.869, 0.0, 0.0], [0.0, 9.738, 0.0], [0.0, 0.0, 38.4]], "symbols": "Pt Al Al Pt Pt Al Al Pt Pt Al Al Pt Pt Al Al Pt Pt Al Al Pt Pt Al Al Pt Pt Al Al Pt Pt Al Al Pt Pt Al Al Pt Pt Al Al Pt Hf Hf Hf Hf Hf Hf Hf Hf Hf Hf Hf Hf Hf Hf Hf Hf Hf Hf Hf Hf Hf Hf Hf Hf Hf Hf Hf Hf Hf Hf", "substrate_atoms": 40, "positions_from_the_learned_potential_A": [[1.98, 2.85, 7.16], [4.38, 1.97, 7.11], [2.02, 0.45, 7.84], [4.45, 4.41, 7.93], [0.47, 1.95, 9.53], [2.92, 2.9, 9.47], [0.46, 4.39, 10.37], [2.89, 0.46, 10.38], [1.97, 2.9, 11.89], [4.41, 1.98, 11.89], [1.96, 0.45, 12.78], [4.42, 4.42, 12.79], [0.46, 1.94, 14.29], [2.93, 2.9, 14.25], [0.48, 4.43, 15.19], [2.88, 0.44, 15.19], [1.95, 2.93, 16.61], [4.37, 1.97, 16.71], [1.94, 0.62, 17.54], [4.42, 4.34, 17.68], [1.98, 7.72, 7.16], [4.38, 6.84, 7.11], [2.02, 5.32, 7.84], [4.45, 9.28, 7.93], [0.47, 6.82, 9.53], [2.92, 7.77, 9.47], [0.46, 9.26, 10.37], [2.89, 5.33, 10.38], [1.97, 7.77, 11.89], [4.41, 6.85, 11.89], [1.97, 5.36, 12.8], [4.4, 9.26, 12.82], [0.46, 6.87, 14.4], [2.86, 7.78, 14.35], [0.47, 9.22, 15.32], [2.95, 5.39, 15.23], [1.86, 7.71, 17.57], [4.36, 6.87, 16.93], [2.09, 5.2, 17.57], [4.27, 9.37, 17.73], [3.26, 1.12, 31.29], [0.82, 9.24, 30.39], [3.25, 9.24, 28.59], [0.82, 7.62, 27.67], [3.25, 1.13, 25.82], [0.82, 9.24, 24.94], [3.25, 9.25, 22.95], [0.82, 7.57, 22.26], [3.33, 1.19, 20.29], [0.95, 9.21, 19.86], [3.26, 4.37, 31.29], [0.82, 2.74, 30.39], [3.25, 2.75, 28.59], [0.82, 1.12, 27.67], [3.25, 4.37, 25.82], [0.82, 2.75, 24.94], [3.25, 2.75, 23.11], [0.83, 1.24, 22.22], [3.24, 4.33, 20.34], [0.95, 2.73, 19.39], [3.26, 7.61, 31.29], [0.82, 5.99, 30.39], [3.25, 5.99, 28.59], [0.82, 4.37, 27.67], [3.25, 7.62, 25.82], [0.82, 6.0, 24.94], [3.25, 5.99, 23.03], [0.81, 4.32, 22.23], [3.28, 7.55, 20.15], [0.76, 6.02, 19.73]], "relaxed_positions_A": [[1.98, 2.85, 7.16], [4.38, 1.97, 7.11], [2.02, 0.45, 7.84], [4.45, 4.41, 7.93], [0.47, 1.95, 9.53], [2.92, 2.9, 9.47], [0.46, 4.39, 10.37], [2.89, 0.46, 10.38], [1.97, 2.9, 11.89], [4.41, 1.98, 11.89], [1.95, 0.44, 12.79], [4.41, 4.42, 12.77], [0.47, 1.97, 14.29], [2.92, 2.91, 14.28], [0.49, 4.46, 15.17], [2.87, 0.47, 15.2], [1.97, 3.0, 16.67], [4.38, 2.03, 16.71], [1.93, 0.68, 17.56], [4.44, 4.42, 17.64], [1.98, 7.72, 7.16], [4.38, 6.84, 7.11], [2.02, 5.32, 7.84], [4.45, 9.28, 7.93], [0.47, 6.82, 9.53], [2.92, 7.77, 9.47], [0.46, 9.26, 10.37], [2.89, 5.33, 10.38], [1.97, 7.77, 11.89], [4.41, 6.85, 11.89], [1.97, 5.35, 12.8], [4.39, 9.26, 12.8], [0.46, 6.89, 14.38], [2.85, 7.81, 14.39], [0.47, 9.26, 15.31], [2.96, 5.39, 15.21], [1.86, 7.79, 17.4], [4.36, 6.94, 16.91], [2.12, 5.31, 17.6], [4.25, 9.45, 17.72], [3.26, 1.11, 31.34], [0.82, 9.22, 30.44], [3.25, 9.22, 28.63], [0.82, 7.6, 27.72], [3.26, 1.11, 25.87], [0.82, 9.23, 24.98], [3.25, 9.21, 23.0], [0.85, 7.58, 22.27], [3.28, 1.12, 20.3], [0.89, 9.13, 19.79], [3.26, 4.35, 31.34], [0.82, 2.73, 30.44], [3.25, 2.73, 28.63], [0.82, 1.11, 27.72], [3.26, 4.36, 25.87], [0.82, 2.73, 24.98], [3.24, 2.73, 23.13], [0.8, 1.17, 22.23], [3.21, 4.22, 20.27], [0.84, 2.67, 19.4], [3.26, 7.6, 31.34], [0.82, 5.98, 30.44], [3.25, 5.98, 28.63], [0.82, 4.36, 27.72], [3.26, 7.6, 25.87], [0.82, 5.98, 24.98], [3.27, 5.95, 23.04], [0.79, 4.31, 22.23], [3.16, 7.31, 20.01], [0.67, 6.03, 19.74]], "largest_force_eV_per_A": 0.039}, "run_times": ["structure search with the learned potential PET-MAD and D3 (70 atoms): 123 s on 16 vCPUs (AMD EPYC).", "r²SCAN+rVV10 relaxation of a slab in our DFT code, 3 runs (30 to 70 atoms): 47 to 216 s each on 16 vCPUs (AMD EPYC, Intel Xeon).", "r²SCAN+rVV10 single point of a slab in our DFT code, 3 runs (30 to 70 atoms): 58 to 410 s each on 16 vCPUs (AMD EPYC, Intel Xeon)."]}